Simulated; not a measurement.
{"formula": "SnSe", "space_group": "Fm-3m", "property": "orbital make-up of the electronic states", "method": {"name": "r²SCAN+rVV10, with Löwdin's projections of the states", "program": "our DFT code", "known_error": "In our tests on 61 crystals, our DFT code and VASP agreed within 0.05 eV on a centre and 1 point on a share nine times in ten, but another choice of orbitals often changes a share by 10 to 60% of itself, and typically moves a centre by 0.1 eV, or by 0.3 for an early metal's d and 0.7 for a metal's p."}, "notes": ["Our DFT code projects the states on free atoms' orbitals, made orthogonal by Löwdin's method, and our own script averages over energy, so counts and shares are approximate.", "A shell's centre is the mean energy of the middle 80% of its filled states, over all its element's atoms, and its marks are the means around their 10% and 90% points. Its count includes its share of the bonds, so a formally empty shell has one too.", "Energies are from the Fermi level, and states are counted down to −17 eV. A shell may have gaps between its marks, so its centre is a mean and needn't be a level. Weight in a distant band can pull a mark far out, and the centre too.", "Densities of states are of both spins, and are converged to about 5%, except beside narrow peaks and in dips. Those at the Fermi level are averaged over about 0.1 eV, so beside a steep edge they take in its tail.", "The rest of the states lies in shells that aren't named, such as most elements' outer s, or in no orbital, as between the atoms.", "These states are calculated without spin–orbit coupling, which would split Se 4p and Sn 5p.", "The remaining notes are on the crystal's structure and ground state.", "A real form can lie above another if it is made at high pressure or temperature. DFT can also misrank two forms, as r²SCAN puts rutile above anatase, and hcp Co above bcc.", "The ground state's two gaps alone don't show whether spin–orbit coupling has inverted the bands."], "caution": "The crystal's structure or ground state is in some doubt; see the notes after the results.", "values": {"filled_shells": {"Sn 5s": {"electrons_per_atom": 1.9, "centre_eV": -6.41, "lower_mark_eV": -9.3, "upper_mark_eV": -1.3}, "Sn 5p": {"electrons_per_atom": 1.8, "centre_eV": null, "lower_mark_eV": null, "upper_mark_eV": -1.5}, "Se 4p": {"electrons_per_atom": 4.5, "centre_eV": -3.68, "lower_mark_eV": -7.1, "upper_mark_eV": -1.4}}, "states_at_the_fermi_level_per_eV_per_atom": 0.013, "mean_states_per_eV_per_atom_in_ranges_from_the_fermi_level": {"−1.5 to 0 eV": 0.33, "−0.3 to 0 eV": 0.03, "0 to 0.3 eV": 0.029, "0 to 1.5 eV": 0.37}, "shares_at_the_fermi_level_percent": {"Sn 5p": 49, "Se 4p": 23, "Sn 5s": 15, "the rest": 13}, "states_at_the_fermi_level_per_eV_per_atom_of_its_element": {"Sn 5s": 0.004, "Sn 5p": 0.012, "Se 4p": 0.006}}, "structure": {"cell": {"a": 5.984}, "sites": [["Sn", "4a", 0, 0, 0], ["Se", "4b", 0.5, 0.5, 0.5]], "relaxed_in": "r²SCAN+rVV10", "starting_structure": "a calculated one from the Materials Project"}, "ground_state": {"method": "r²SCAN+rVV10", "program": "our DFT code", "energy_above_hull_meV_per_atom": 40, "magnetic_order": "none"}, "notes_on_the_results": {"notes": ["Part of Sn 5p lies far down, among the s bands, which pull its lower mark down to −13.1 eV, and can pull its centre too, which comes out at −4.75 eV, so neither is given as a value.", "Within 1.5 eV of the Fermi level the density of states, per eV and atom and averaged over about 0.1 eV, is highest (0.74) at +1.35 eV. Within 1.5 eV of the Fermi level it is lowest (0.007) at +0.05 eV.", "The remaining notes are on the crystal's structure and ground state.", "The crystal lies 40 meV per atom above another structure of this formula, one from the Materials Project in space group Pnma.", "The ground state's bands, in r²SCAN+rVV10, touch or overlap only slightly, and that functional can close a real gap."]}, "run_times": {"this_property": ["Our DFT code, r²SCAN+rVV10 single point with density of states (2 atoms, 9×9×9 k-mesh, 19×19×19 k-mesh for the density of states): 7 s on 4 vCPUs (Intel Xeon)."]}}